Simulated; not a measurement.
{"formula": "NaSn2(PO4)3", "space_group": "R-3c", "property": "effective masses", "method": {"name": "r²SCAN without spin–orbit coupling or phonons, as the bare bands' conductivity masses, averaged over each edge's carriers at 300 K", "program": "The DFT code and BoltzTraP2 26.3.1", "known_error": "In our tests against HSE06 with spin–orbit coupling, r²SCAN's mean masses were 8% off for the electrons of 12 semiconductors and 13% off for the holes of nine, which were mostly too light."}, "notes": ["A carrier's mass is the harmonic mean over directions.", "The distance to the next band is the least at one k-point, among the states within 0.1 eV of the edge.", "The remaining notes are on the crystal's structure and ground state.", "The gap in r²SCAN is typically 20 to 30% too narrow, by our tests."], "structure": {"cell": {"a": 8.673, "c": 22.231}, "sites": [["Na", "6b", 0, 0, 0], ["Sn", "12c", 0, 0, 0.1452], ["P", "18e", 0.2926, 0, 0.25], ["O", "36f", 0.0182, 0.2053, 0.1929], ["O", "36f", 0.0222, 0.1887, 0.9146]], "relaxed_in": "r²SCAN", "starting_structure": "a calculated one from the Materials Project"}, "values": {"electron_mass_mₑ": 0.48, "electron_masses_by_direction_mₑ": {"in the ab plane": 0.47, "along c": 0.5}, "electron_density_of_states_mass_mₑ": 0.47, "effective_density_of_conduction_states_at_300_K_per_cm3": 8.2e+18, "conduction_bottom_at": "Γ", "distance_to_the_next_conduction_band_eV": 0.62, "hole_mass_mₑ": 2.0, "hole_masses_by_direction_mₑ": {"in the ab plane": 1.5, "along c": 6.7}, "hole_density_of_states_mass_mₑ": 2.3, "effective_density_of_valence_states_at_300_K_per_cm3": 8.7e+19, "valence_top_at": "Γ", "distance_to_the_next_valence_band_eV": 0.04}, "ground_state": {"method": "r²SCAN", "program": "dft", "energy_above_hull_meV_per_atom": 0, "magnetic_order": "none"}, "run_times": {"this_property": ["r²SCAN single point with band energies, 5 runs (36 atoms, 25 k-points): from 9 s (bands at 19 k-points) to 45 s (bands at 320 k-points) on 16 vCPUs (AMD EPYC), summing to 2.5 min.", "BoltzTraP2, band interpolation and Boltzmann transport (36 atoms, 5 bands, 194 irreducible k-points): 2 s on 4 vCPUs (AMD EPYC).", "Together these used 39 vCPU-minutes."]}}